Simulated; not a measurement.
{"formula": "CaInF3", "space_group": "R3m", "property": "elastic stiffness", "method": {"name": "r²SCAN, from the stresses under strains of about 1% with the atoms relaxed, at 0 K", "program": "dft", "known_error": "In our tests of r²SCAN on semiconductors and insulators without moments, the bulk modulus was typically 6% from the measured one (167 crystals), and the shear modulus 4%, mostly too high (57)."}, "notes": ["The constants are the independent ones, in Voigt's notation, with x along a and y in the plane of a and b.", "The first three moduli are a polycrystal's, as Hill's means of Reuss's and Voigt's bounds, and they give the sound speeds and the Debye temperature. The hydrostatic bulk modulus is a single crystal's, in the limit of zero pressure. The minimum conductivity is Cahill's estimate of what vibrations alone would carry in the same solid fully disordered, at high temperature, and isn't the crystal's.", "An elastically stable crystal can still have unstable vibrations.", "The remaining notes are on the crystal's structure and ground state.", "The gap of a halide in r²SCAN is typically 25 to 35% too narrow, by our tests."], "caution": "Some of these results are doubtful; see the notes after them.", "values": {"bulk_modulus_GPa": 38.2, "shear_modulus_GPa": 17.6, "young_modulus_GPa": 45.9, "poisson_ratio": 0.3, "elastically_stable": true, "elastic_constants_GPa": {"C11": 82.7, "C12": 45.3, "C13": 28.7, "C33": 32.0, "C44": 23.4, "C14": 5.2}, "density_g_per_cm3": 4.01, "hydrostatic_bulk_modulus_GPa": 31.7, "bulk_modulus_bounds_GPa": [31.7, 44.8], "shear_modulus_bounds_GPa": [15.9, 19.4], "universal_anisotropy_index": 1.5, "bulk_over_shear_modulus": 2.17, "young_moduli_along_x_y_z_GPa": [48.1, 48.1, 19.1], "linear_compressibilities_along_x_y_z_per_TPa": [1.35, 1.35, 28.8], "longitudinal_sound_speed_km_per_s": 3.93, "transverse_sound_speed_km_per_s": 2.1, "mean_sound_speed_km_per_s": 2.34, "debye_temperature_K": 269, "minimum_lattice_thermal_conductivity_W_per_m_K": 0.67}, "structure": {"cell": {"a": 6.429, "c": 7.362}, "sites": [["Ca", "3a", 0, 0, 0], ["In", "3a", 0, 0, 0.4591], ["F", "9b", 0.188, 0.812, 0.8898]], "relaxed_in": "r²SCAN", "starting_structure": "a calculated one from the Alexandria database"}, "ground_state": {"method": "r²SCAN", "program": "dft", "energy_above_hull_meV_per_atom": 104, "magnetic_order": "none"}, "notes_on_the_results": {"notes": ["The crystal is so anisotropic that its polycrystal's bulk modulus, and what follows from that, is only a rough guide."]}, "run_times": {"this_property": ["r²SCAN relaxation in a fixed cell for the elastic constants, 5 runs (5 atoms, 256 k-points): from 7 s (1 step) to 33 s (4 steps) on 4 vCPUs (Intel Xeon), summing to 1.8 min."]}}